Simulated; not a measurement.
{"formula": "BaSr3Ir", "space_group": "Pmn2_1", "property": "electric field gradients and quadrupole couplings", "method": {"name": "r²SCAN+rVV10", "program": "dft", "known_error": "These runs use's own PAW data, which differ from the ground state's."}, "notes": ["The gradients are for atoms at rest. Vzz is the tensor's principal value of largest size. A coupling is the size of eQVzz/h, for the isotope's tabulated quadrupole moment Q (Stone, IAEA, INDC(NDS)-0833, 2021). A site's number counts its element's sites in the structure's order.", "Spin–orbit coupling is left out, which can move the gradients at and beside Ir. In our tests it moved some heavy elements' by next to nothing, and Bi's in Bi₂Se₃ by over half."], "caution": "Some of these results are doubtful; see the notes after them.", "values": {"sites": {"Ba": {"Vzz_1e21_V_per_m2": 1.2, "asymmetry": 0.17, "isotope": "137Ba", "quadrupole_coupling_size_MHz": 6.87, "highest_NQR_line_MHz": 3.45}, "Sr1": {"Vzz_1e21_V_per_m2": -5.4, "asymmetry": 0.08, "isotope": "87Sr", "quadrupole_coupling_size_MHz": 39.9, "highest_NQR_line_MHz": 6.64}, "Sr2": {"Vzz_1e21_V_per_m2": -7.12, "asymmetry": 0.17, "isotope": "87Sr", "quadrupole_coupling_size_MHz": 52.5, "highest_NQR_line_MHz": 8.72}, "Ir": {"Vzz_1e21_V_per_m2": 11.6, "asymmetry": 0.27, "Vzz_axis": "along its bonds to Ba and Sr", "isotope": "191Ir", "quadrupole_coupling_size_MHz": 229, "highest_NQR_line_MHz": 116}}}, "structure": {"cell": {"a": 8.54, "b": 7.46, "c": 7.089}, "sites": [["Ba", "2a", 0, 0.1811, 0], ["Sr", "2a", 0, 0.8094, 0.4705], ["Sr", "4b", 0.25, 0.3442, 0.4821], ["Ir", "2a", 0, 0.4939, 0.2269]], "relaxed_in": "r²SCAN+rVV10", "starting_structure": "a calculated one from the Alexandria database"}, "ground_state": {"method": "r²SCAN+rVV10", "program": "dft", "energy_above_hull_meV_per_atom": 22, "magnetic_order": null}, "notes_on_the_results": {"notes": ["By Löwdin's projections in the DFT code, Ir's d orbitals hold 8.34 electrons, and dxy + dx²−y² − (dxz + dyz)/2 − dz² is +0.06, with z along the axis of Vzz. These counts move charge from anions to cations, so they compare only between sites with like neighbours, and to about 0.03 electron. A positive imbalance makes Vzz more positive, but uneven p orbitals, which aren't counted, often outweigh it.", "The gradient at Ir is less sure than the known error says.", "At Ba, Sr1 and Sr2, a coarser mesh of k-points may change the gradient by up to a quarter, or by 0.04 × 10²¹ V/m² where it is small.", "The remaining notes are on the crystal's structure and ground state.", "Another structure of this formula, one from OQMD in space group P2_1, lies 6 meV per atom below the crystal."]}, "run_times": {"this_property": ["r²SCAN+rVV10 single point with electric field gradients (10 atoms, 896 k-points): 55 s on 16 vCPUs (Intel Xeon).", "r²SCAN+rVV10 single point with electric field gradients on a coarser k-mesh as a check (10 atoms, 420 k-points): 88 s on 4 vCPUs (Intel Xeon).", "r²SCAN+rVV10 single point (10 atoms, 200 k-points): 25 s on 16 vCPUs (Intel Xeon).", "Together these used 27 vCPU-minutes."]}}